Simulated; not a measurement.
{"formula": "SrCaZnSbP", "space_group": "Cmc2_1", "property": "Seebeck coefficient against doping and temperature", "of": {"carriers": "holes"}, "method": {"name": "Boltzmann equation at a constant relaxation time, on HSE06's bands with spin–orbit coupling, as our own script fitted them to its levels and r²SCAN's", "program": "The DFT code and BoltzTraP2 26.3.1", "known_error": "In our tests on 16 doped crystals with gaps under 1 eV in r²SCAN, it missed 66 measured coefficients by 20 μV/K in the median, and nine in ten by under 70. Our checks add no k-points between the lines that a note describes, so a value can occasionally be off by several times what they show, above all where many bands cross near an edge, as in a supercell."}, "notes": ["Each mass is that of one parabolic band with as many holes and the same conductivity or Seebeck coefficient. Those are of the holes alone, and count the undoped crystal's own among them.", "The values without an axis are for grains of all orientations side by side.", "While one sign of carrier conducts, the coefficient depends on how the relaxation time changes with energy, and not on its length. The second set of values has scattering in proportion to the density of states, which in doped crystals missed measurements by more, nearly always falling short, and sometimes had the wrong sign.", "The highest power factor is sought among the dopings of 10¹⁷ to 10²¹ per cm³ that give the coefficient the carriers' own sign, and leave the Fermi level within 0.5 eV of the gap.", "Doping only moves the Fermi level in the static crystal's bands, which is crude at 10²¹ per cm³. Phonon drag and polarons are left out, and whether the crystal can be so doped or so heated isn't calculated."], "caution": "Some of these results are doubtful; see the notes after them.", "values": {"net_doping_per_cm3": [1e+18, 1e+19, 1e+20, 1e+21], "seebeck_coefficient_microvolt_per_K": {"300 K": [340, 156, 47, null], "600 K": [428, 241, 91, null], "900 K": [284, 292, 131, null]}, "seebeck_coefficient_with_scattering_by_density_of_states_microvolt_per_K": {"300 K": [295, 112, 18, null], "600 K": [374, 184, 40, null], "900 K": [339, 230, 66, null]}, "seebeck_coefficient_by_axis_microvolt_per_K": {"a": {"300 K": [342, 157, 47, null], "600 K": [431, 242, 91, null], "900 K": [342, 295, 132, null]}, "b": {"300 K": [338, 156, 48, null], "600 K": [430, 242, 90, null], "900 K": [341, 292, 126, null]}, "c": {"300 K": [336, 154, 46, null], "600 K": [416, 238, 89, null], "900 K": [38, 277, 129, null]}}, "conductivity_over_relaxation_time_1e18_per_ohm_m_s": {"300 K": [0.12, 1.2, 9.3, null], "600 K": [0.11, 1.1, 8.9, null], "900 K": [0.2, 0.98, 8.2, null]}, "conductivity_over_relaxation_time_by_axis_1e18_per_ohm_m_s": {"a": {"300 K": [0.26, 2.6, 20, null], "600 K": [0.24, 2.3, 19, null], "900 K": [0.41, 2.1, 18, null]}, "b": {"300 K": [0.049, 0.47, 3.7, null], "600 K": [0.044, 0.43, 3.5, null], "900 K": [0.074, 0.39, 3.2, null]}, "c": {"300 K": [0.054, 0.52, 3.9, null], "600 K": [0.048, 0.46, 3.7, null], "900 K": [0.11, 0.42, 3.4, null]}}, "undoped_seebeck_coefficient_microvolt_per_K": {"300 K": 456, "600 K": 239, "900 K": 162}, "undoped_seebeck_coefficient_with_scattering_by_density_of_states_microvolt_per_K": {"300 K": 939, "600 K": 487, "900 K": 325}, "undoped_seebeck_coefficient_by_axis_microvolt_per_K": {"a": {"300 K": 698, "600 K": 371, "900 K": 263}, "b": {"300 K": 455, "600 K": 328, "900 K": 265}, "c": {"300 K": -194, "600 K": -166, "900 K": -156}}, "undoped_conductivity_over_relaxation_time_1e18_per_ohm_m_s": {"300 K": 1.4e-05, "600 K": 0.013, "900 K": 0.16}, "undoped_conductivity_over_relaxation_time_by_axis_1e18_per_ohm_m_s": {"a": {"300 K": 2.6e-05, "600 K": 0.025, "900 K": 0.3}, "b": {"300 K": 5.5e-06, "600 K": 0.0048, "900 K": 0.055}, "c": {"300 K": 9.6e-06, "600 K": 0.0092, "900 K": 0.11}}, "undoped_carriers_of_each_sign_per_cm3": {"300 K": 79000000000000.0, "600 K": 8.4e+16, "900 K": 1.1e+18}, "fermi_level_below_the_valence_band_top_eV": {"300 K": [-0.04, 0.04, 0.22, null], "600 K": [-0.13, 0.0, 0.2, null], "900 K": [-0.21, -0.07, 0.18, null]}, "conductivity_mass_in_electron_masses": {"300 K": [0.23, 0.24, 0.3, null], "600 K": [0.26, 0.26, 0.32, null], "900 K": [0.29, 0.29, 0.34, null]}, "seebeck_mass_in_electron_masses": {"300 K": [0.3, 0.3, 0.34, null], "600 K": [0.31, 0.32, 0.35, null], "900 K": [0.33, 0.33, 0.36, null]}, "highest_power_factor_over_relaxation_time_1e10_W_per_m_K2_s": {"300 K": 2.9, "600 K": 7.9, "900 K": 14}, "doping_at_that_power_factor_per_cm3": {"300 K": 1e+19, "600 K": 4e+19, "900 K": 9e+19}, "seebeck_coefficient_at_that_power_factor_microvolt_per_K": {"300 K": 138, "600 K": 137, "900 K": 136}, "gap_of_these_bands_eV": 0.61}, "structure": {"cell": {"a": 4.272, "b": 17.81, "c": 7.123}, "sites": [["Sr", "4a", 0, 0.0093, 0], ["Ca", "4a", 0, 0.1915, 0.2372], ["Zn", "4a", 0, 0.3642, 0.0627], ["Sb", "4a", 0, 0.1708, 0.7522], ["P", "4a", 0, 0.4225, 0.7712]], "relaxed_in": "r²SCAN+rVV10", "starting_structure": "a calculated one from the Open Quantum Materials Database"}, "ground_state": {"method": "r²SCAN+rVV10", "program": "dft", "energy_above_hull_meV_per_atom": 55, "magnetic_order": "none"}, "notes_on_the_results": {"notes": ["The bands are r²SCAN's, corrected by a fit to HSE06's own levels at 42 k-points. Near the edges the fit misses a point that is left out of it by about 2 meV, on average.", "The bands have a gap of 0.61 eV, against a gap of 0.33 eV in r²SCAN with spin–orbit coupling.", "Within 0.3 eV of their top, the valence bands have maxima at Γ (one valley).", "The sums count the calculated bands' states within 1.2 eV of the band edges, with BoltzTraP2's limit on the Fermi function's argument (fd._FD_XMAX) set to 60. For the second set, our script finds the mean squared velocity at each energy in bins of 0.005 meV, on up to eight randomly shifted k-meshes.", "BoltzTraP2 interpolated the bands from 539 k-points that symmetry leaves distinct, and misses further points near the edges by about 1 meV. The crystal's lattice planes lie up to 8.9 Å apart, so each k-point near a band edge was put on a line of 12 across the zone, at right angles to those planes. As a check, the sums were repeated with lines of half as many, and with a Fourier series that is smoother from one line to the next, each time with other random shifts. That changes the given tables of Seebeck coefficients and conductivities by 1% or less, with a coefficient's size taken as at least 86 μV/K and at most 500.", "The undoped crystal's own electrons and holes change the coefficient by 10 μV/K or more up to 10¹⁸ per cm³ at 900 K, and the second set's often at heavier doping and lower temperature too. Those values hang on the gap, and on giving electrons and holes the same relaxation time.", "The undoped values hang on the gap, and the coefficient above all on the assumption that electrons and holes have the same relaxation time. At 300 and 600 K they hold only for a perfect crystal, since a real one's defects can outnumber so few carriers.", "A null Seebeck coefficient at one doping is where the Fermi level would lie over 0.5 eV beyond the gap, which wasn't calculated.", "The remaining notes are on the crystal's structure and ground state.", "In r²SCAN+rVV10, a gap as narrow as this crystal's is often half the real one, or less."]}, "run_times": {"this_property": ["r²SCAN single point, 2 runs (10 atoms): 10 s (40 k-points) and 20 s (162 k-points) on 4 vCPUs (AMD EPYC).", "r²SCAN single point with band energies (10 atoms, 120 k-points, bands at 119 k-points): 16 s on 16 vCPUs (AMD EPYC).", "r²SCAN single point with band energies, 2 runs (10 atoms, 120 k-points): 19 s (bands at 7 k-points) and 20 s (bands at 24 k-points) on 4 vCPUs (AMD EPYC).", "r²SCAN+SOC single point with band energies, 7 runs (10 atoms, 80 k-points): from 12 s (bands at 4 k-points) to 81 s (bands at 104 k-points) on 16 vCPUs, summing to 4.8 min.", "Gaussian-process model of a hybrid's correction to the bands, 3 runs: 1 s each on 4 vCPUs, summing to 3 s.", "HSE06+SOC single point with band energies, 3 runs (10 atoms, 36 k-points, light settings): from 92 s (bands at 9 k-points) to 2.1 min (bands at 12 k-points) on 16 vCPUs (AMD EPYC), summing to 5.2 min.", "r²SCAN+SOC single point with band energies, 3 runs (10 atoms, 80 k-points): from 77 s (bands at 95 k-points) to 1.9 min (bands at 96 k-points) on 16 vCPUs (Intel Xeon), summing to 5.0 min.", "BoltzTraP2, band interpolation and Boltzmann transport, 3 runs (10 atoms, 12 bands): from 20 s to 39 s (both of those: 539 irreducible k-points) on 4 vCPUs (AMD EPYC), summing to 94 s.", "BoltzTraP2, band interpolation and search for valleys (10 atoms, 12 bands, 258 irreducible k-points): 18 s on 4 vCPUs (AMD EPYC).", "Together these used 4.3 vCPU-hours."]}}